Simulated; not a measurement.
{"series": "HCOOH* → CHOH* + O* on Ir(211)", "what_changes": "the layer that covers the face", "about": "These values are gathered from the members' own records, and the series may have further members that aren't given here. A pair of members is compared in the methods that have both. The methods disagree on it if two put it in opposite orders, each by more than any stated margin, and it's otherwise too close to tell if one is within that margin. Signs are counted likewise. A percentage is null where the mean size is within the margin. Agreement between methods doesn't show that they're right.", "quantities": [{"quantity": "the top above the free molecule, in eV", "methods_and_checks": ["Plane-wave PAW DFT. rev-vdW-DF2 made the structures and vibrations, from starts that learned potentials proposed, and r²SCAN+rVV10, optB88-vdW and RPBE are single points on those structures. optB88-vdW is close kin to rev-vdW-DF2, so their agreement shows little. RPBE has no dispersion, so it binds large fragments too weakly, to the slab and to each other. A star marks what is adsorbed. Energies are electronic, with no zero-point energy unless they say so. PET-MAD ran with D3 dispersion. A covered cell keeps its whole layer, and no barrier to getting through that is counted. Against 15 barriers of small molecules on Ru, Rh, Ir and NiAl, derived from measurements (three are those of functionals that match molecular beams, one of them RPBE), the mean absolute error was 0.41 eV (46% of the mean size) in rev-vdW-DF2, 0.50 (55%) in r²SCAN+rVV10, 0.35 (39%) in optB88-vdW and 0.16 (18%) in RPBE. On average rev-vdW-DF2 put the 7 from the gas 0.56 eV (77%) too low, the 5 splittings on the surface 0.29 eV (31%) too low and the 3 recombinations 0.28 eV (22%) too high. In rev-vdW-DF2, 29 differences between them of over 0.2 eV (0.87 on average) were 58% off, and 86% had the right sign. So rev-vdW-DF2 missed our pass mark (0.2 eV and 25%, with differences under 50% off and 85% right in sign). RPBE met it. Trends between faces are barely tested. No measured case had a halogen, a precursor or a large ligand, or was on Mo or a silicide. That check is of clean faces. Among spectators only two values were checked, water's binding among O on Ru and CO's barrier to burning among O on Rh (with 0.44 of a layer, against the measured 0.5), and the mean absolute error was 0.18 eV (20% of the mean size) in rev-vdW-DF2, 0.33 (37%) in r²SCAN+rVV10, 0.18 (21%) in optB88-vdW and 0.27 (30%) in RPBE. These are too few for a pass."], "members": [{"member": "none", "rev-vdW-DF2": -0.47, "r²SCAN+rVV10": -0.67, "optB88-vdW": -0.47, "RPBE": 0.4}, {"member": "(Cp)*, 3 in the cell, or 1.6 a nm² (Cp is cyclopentadienyl, C5H5)", "note": "Its own record lists doubts.", "rev-vdW-DF2": -0.44, "r²SCAN+rVV10": -0.59, "optB88-vdW": -0.49, "RPBE": 0.34}, {"member": "(EtCp)*, 3 in the cell, or 1.6 a nm² (EtCp is ethylcyclopentadienyl, C7H9)", "note": "Its own record lists doubts.", "rev-vdW-DF2": -0.43, "r²SCAN+rVV10": -0.62, "optB88-vdW": -0.47, "RPBE": 0.42}, {"member": "(MeCp)*, 3 in the cell, or 1.6 a nm² (MeCp is methylcyclopentadienyl, C6H7)", "note": "Its own record lists doubts.", "rev-vdW-DF2": -0.53, "r²SCAN+rVV10": -0.71, "optB88-vdW": -0.55, "RPBE": 0.28}, {"member": "acac*, 3 in the cell, or 1.6 a nm² (acac is acetylacetonate, C5H7O2)", "note": "Its own record lists doubts. ", "r²SCAN+rVV10": -0.42, "optB88-vdW": -0.32, "RPBE": 0.55}, {"member": "hfac*, 3 in the cell, or 1.6 a nm² (hfac is hexafluoroacetylacetonate, C5HO2F6)", "note": "Its own record lists doubts.", "rev-vdW-DF2": -0.47, "r²SCAN+rVV10": -0.7, "optB88-vdW": -0.5, "RPBE": 0.37}, {"member": "CH2CHCH2*, 2 in the cell, or 1.8 a nm²", "note": "Its own record lists doubts.", "rev-vdW-DF2": -0.38, "r²SCAN+rVV10": -0.53, "optB88-vdW": -0.42, "RPBE": 0.6}, {"member": "CO*, 10 in the cell, or 9.1 a nm²", "note": "Its own record lists doubts.", "rev-vdW-DF2": 0.84, "r²SCAN+rVV10": 0.58, "optB88-vdW": 0.82, "RPBE": 2.31}, {"member": "F*, 14 in the cell, or 12.8 a nm²", "note": "Its own record lists doubts. ", "rev-vdW-DF2": 1.26, "r²SCAN+rVV10": 0.92, "optB88-vdW": 1.26, "RPBE": 2.66}]}]}